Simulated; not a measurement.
{"formula": "AuRhS2", "space_group": "P2/c", "property": "orbital make-up of the electronic states", "method": {"name": "r²SCAN, with Löwdin's projections of the states", "program": "our DFT code", "known_error": "In our tests on 61 crystals, our DFT code and VASP agreed within 0.05 eV on a centre and 1 point on a share nine times in ten, but another choice of orbitals often changes a share by 10 to 60% of itself, and typically moves a centre by 0.1 eV, or by 0.3 for an early metal's d and 0.7 for a metal's p."}, "notes": ["Our DFT code projects the states on free atoms' orbitals, made orthogonal by Löwdin's method, and our own script averages over energy, so counts and shares are approximate.", "A shell's centre is the mean energy of the middle 80% of its filled states, over all its element's atoms, and its marks are the means around their 10% and 90% points. Its count includes its share of the bonds, so a formally empty shell has one too.", "Energies are from the valence-band top, and states are counted down to −12 eV, or −17 for S 3p. A shell may have gaps between its marks, so its centre is a mean and needn't be a level. Weight in a distant band can pull a mark far out, and the centre too.", "The shares of the highest filled and the lowest empty state are means over any states that are degenerate with them. Those within 0.3 eV can differ, since a flatter band nearby can outweigh that state.", "The rest of the states lies in shells that aren't named, such as most elements' outer s, or in no orbital, as between the atoms. Most metals' empty p shells aren't projected on, so their neighbours' counts and shares take in part of that weight.", "These states are calculated without spin–orbit coupling, which would split Au 5d."], "caution": "The crystal's structure or ground state is in some doubt; see the notes after the results.", "structure": {"cell": {"a": 6.821, "b": 3.556, "c": 6.167, "beta": 98.24}, "sites": [["Au", "2a", 0, 0, 0], ["Rh", "2f", 0.5, 0.2481, 0.25], ["S", "4g", 0.3226, 0.2321, 0.5535]], "relaxed_in": "r²SCAN", "starting_structure": "a calculated one from the Alexandria database"}, "values": {"filled_shells": {"Au 5d": {"electrons_per_atom": 9.6, "centre_eV": -3.66, "lower_mark_eV": -5.6, "upper_mark_eV": -2.2}, "Rh 4d": {"electrons_per_atom": 7.8, "centre_eV": -3.02, "lower_mark_eV": -6.0, "upper_mark_eV": -1.2}, "S 3p": {"electrons_per_atom": 4.4, "centre_eV": -4.38, "lower_mark_eV": -6.9, "upper_mark_eV": -1.2}}, "shares_within_0.3_eV_of_the_valence_band_top_percent": {"S 3p": 32, "Au 5d": 31, "Rh 4d": 23, "the rest": 15}, "shares_within_0.3_eV_of_the_conduction_band_bottom_percent": {"Rh 4d": 46, "S 3p": 24, "Au 5d": 5, "the rest": 25}, "shares_of_the_highest_filled_state_percent": {"S 3p": 34, "Au 5d": 29, "Rh 4d": 25, "the rest": 12}, "shares_of_the_lowest_empty_state_percent": {"Rh 4d": 43, "S 3p": 32, "the rest": 25}}, "ground_state": {"method": "r²SCAN", "program": "our DFT code", "energy_above_hull_meV_per_atom": 59, "magnetic_order": "none"}, "notes_on_the_results": {"notes": ["The remaining notes are on the crystal's structure and ground state.", "The crystal lies 59 meV per atom above another structure of this formula, one from OQMD in space group R-3m.", "In r²SCAN, a gap as narrow as this crystal's is often half the real one, or less."]}, "run_times": {"this_property": ["Our DFT code, r²SCAN single point with density of states (8 atoms, 200 k-points, 1,152-point k-mesh for the density of states): 27 s on 16 vCPUs (Intel Xeon)."]}}